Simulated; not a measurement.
{"formula": "Ti3Ta2MoB4", "space_group": "Amm2", "property": "plasma frequency and Fermi velocity", "method": {"name": "r²SCAN", "program": "The DFT code and BoltzTraP2 26.3.1", "known_error": "In our tests on 28 metals, its plasma frequencies missed the measured ones by 13% in the median and were mostly too high, most of all in the magnets Fe and FeSn, at 1.7 and 2.6 times the measured."}, "notes": ["BoltzTraP2 interpolated the bands from 283 irreducible k-points. The sums over the Fermi surface are at 300 K, without spin–orbit coupling. The plasma frequency is Drude's, unscreened. All electrons are taken to have one mean free path λ, which isn't calculated. Correlations that make electrons heavier are left out."], "values": {"plasma_frequency_eV": 4.01, "rms_fermi_velocity_1e5_m_per_s": 3.7, "resistivity_times_mean_free_path_1e-16_ohm_m2": 11.8, "lowest_plasma_frequency_eV": 3.49, "highest_plasma_frequency_eV": 4.85, "resistivity_times_mean_free_path_along_best_axis_1e-16_ohm_m2": 8.01, "resistivity_times_mean_free_path_along_worst_axis_1e-16_ohm_m2": 15.8}, "structure": {"cell": {"a": 3.206, "b": 8.542, "c": 8.613}, "sites": [["Ti", "2a", 0, 0, 0], ["Ti", "4e", 0.5, 0.2478, 0.4251], ["Ta", "4d", 0, 0.1791, 0.6756], ["Mo", "2a", 0, 0, 0.3557], ["B", "2b", 0.5, 0, 0.5675], ["B", "2b", 0.5, 0, 0.7836], ["B", "4e", 0.5, 0.1052, 0.1784]], "relaxed_in": "r²SCAN", "starting_structure": "a calculated one, made by putting other elements into a structure from the Materials Project or the Crystallography Open Database and relaxing it with the learned potential PET-OMat"}, "ground_state": {"method": "r²SCAN", "program": "dft", "energy_above_hull_meV_per_atom": 53, "magnetic_order": "none"}, "notes_on_the_results": {"notes": ["The plasma frequency is 4.85 eV along a, 3.53 along b and 3.49 along c, with a root mean square of 4.01. On their own k-mesh, these sums have 0.53 states per eV and atom at the Fermi level.", "The resistivity times λ is 8.01 × 10⁻¹⁶ Ω m² along a, 15.0 along b and 15.8 along c, with a harmonic mean of 11.8."]}, "run_times": {"this_property": ["r²SCAN single point with band energies (10 atoms, 384 k-points, bands at 118 k-points): 25 s on 4 vCPUs (AMD EPYC).", "r²SCAN single point with band energies, 2 runs (10 atoms, 384 k-points): 12 s (bands at 283 k-points) and 18 s (bands at 320 k-points) on 16 vCPUs (AMD EPYC).", "BoltzTraP2, band interpolation and Boltzmann transport, 2 runs (10 atoms, 5 bands): 4 s (283 irreducible k-points) and 5 s (118 irreducible k-points) on 4 vCPUs (Intel Xeon).", "Together these used 10 vCPU-minutes."]}}